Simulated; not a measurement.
{"formula": "Ti3Ni12Al", "space_group": "P4/mmm", "property": "magnetic ground state among collinear orders", "method": {"name": "r²SCAN", "program": "dft", "known_error": "On metals of V to Ni other than oxides and halides in our tests, it told rightly whether a magnet has a net moment or is an antiferromagnet in 82 of 96, made strong magnets' net moments 14% too large on average, and gave moments to 13 of 22 that have no magnetic order. Its competing phases and elements may have used any of our builds. Put on one zero, their energies agreed within 0.13 meV per atom in nine of ten, but about one magnetic run in fifty ended in another state."}, "notes": ["The moments are spins alone, and a site's is that within a sphere whose radius is about 0.4 of its atom's shortest bond.", "A label such as Ni2 counts that element's sites, in the structure's order.", "Moments that are too large can reverse the polarisation's sign, as they do in iron.", "In our tests r²SCAN made most magnetic metals' net moments too large, a few by over half. A weak moment can be several times too large, and even a large one may not be real."], "caution": "Some of these results are doubtful; see the notes after them.", "values": {"magnetic_order": "ferromagnetic", "kind_of_order_is_decided_in_this_method": false, "net_moment_μB_per_formula_unit": 0.35, "magnetisation_T": 0.023, "site_moments_μB": {"Ni2": 0.14, "Ni5": 0.07}, "spin_polarisation_at_fermi_level_percent": -55, "list_of_orders": [{"order": "parallel spins", "energy_meV_per_magnetic_atom": 0}, {"order": "no moments", "energy_meV_per_magnetic_atom": 1.4}]}, "structure": {"cell": {"a": 3.564, "c": 14.186}, "sites": [["Ti", "1a", 0, 0, 0], ["Ti", "2g", 0, 0, 0.2541], ["Ni", "1c", 0.5, 0.5, 0], ["Ni", "1d", 0.5, 0.5, 0.5], ["Ni", "2h", 0.5, 0.5, 0.2513], ["Ni", "4i", 0, 0.5, 0.1257], ["Ni", "4i", 0, 0.5, 0.3771], ["Al", "1b", 0, 0, 0.5]], "relaxed_in": "r²SCAN", "starting_structure": "a calculated one from the Alexandria database"}, "ground_state": {"method": "r²SCAN", "program": "dft", "energy_above_hull_meV_per_atom": 1}, "notes_on_the_results": {"notes": ["By their coarse meshes of k-points, the list's energies can be several meV off.", "The polarisation is averaged over about 0.1 eV, and is negative since it favours the minority spin.", "The magnetic order is undecided, since no order with opposed spins was tried. The values are for parallel spins. DFT often gives a metal weak moments that the real one lacks, so this one's may not be real.", "This is the lowest state found from two collinear starts. The list's distances and energies, per magnetic atom, are from rougher runs with fewer k-points, on the structure relaxed from parallel spins. With the full k-points, and relaxed only where that promised a gain, the best other state lies 1.1 meV per magnetic atom higher. The atoms that count as magnetic here are 5/12 of the Ni."]}}